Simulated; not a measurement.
{"subject": "Diffusion of one Mg adatom on bare TiC(100)", "series": ["Adatoms on bare TiC(100), in which the adatom changes", "Mg adatoms on bare faces of compounds and semiconductors, in which the substrate changes"], "substrate": "The cell has Ti₃₆C₃₆ and one adatom, in 9.17 × 9.17 Å at 90°, and is 22.0 Å high. The slab was cut from the bulk crystal, with 4 atomic layers. The lowest 2 are held at the bulk's places. Its lattice constants are r²SCAN+rVV10's. The clean slab was relaxed in each semilocal method, also from one random shake, which found nothing lower by over 0.02 eV.", "method": {"r²SCAN+rVV10": "Plane-wave PAW in the DFT code, with a cutoff of 450 eV (the middle of a smooth one), 4 × 4 k-points shifted off Γ, Gaussian smearing of 0.15 eV extrapolated to zero, and a dipole correction. Spin is collinear, with a free moment. Each site and saddle is converged to 0.03 eV/Å on DFT's own forces, and each saddle's DFT curvature along its path is negative or nearly zero, unless a doubt says otherwise. Forces had an SCF tolerance of 1e-6 eV an atom, which is looser than the default. Each energy had the default, and the program's search for lower electronic states.", "rev-vdW-DF2": "Converged in the same way in the same cell, with a cutoff of 420 eV. Its points began at r²SCAN+rVV10's, and it had no search of its own for other sites or paths.", "RPBE": "Converged in the same way in the same cell, with a cutoff of 420 eV. Its points began at r²SCAN+rVV10's, and it had no search of its own for other sites or paths.", "search": "The learned potential PET-MAD-S v1.6.0 and then PET-OMAD-S v1.0.0, corrected to this case's 21 r²SCAN+rVV10 points, proposed the structures. From 6 unlike places it found 1 site and traced 1 path between sites. Exchange with the surface's atoms isn't covered. Every energy here is DFT's, but which sites a saddle joins, and the stability of each point in other directions, rest on that corrected potential.", "left_out": "The energies have no zero-point or thermal part, and no spin–orbit coupling. The cell is neutral, and the surface has no defects but those named."}, "known_errors": ["Against 87 measured barriers on flat faces, mostly of metals, r²SCAN+rVV10's median error is 26% (0.08 eV), more often too high than too low, which misses our mark of 20%. Between cases that share an adatom or a substrate and differ by over 0.1 eV, it has the right order in 169 of 186 pairs, with a mean error of 47% of the mean difference. The measurements have errors too, and those of different laboratories sometimes differ severalfold. Only 9 of them aren't on metals (Ge(001), Si(001), TiO2(110), graphene), and there the median error is 31% (0.09 eV), or 26% in PBEsol.", "Against 26 measured adsorption energies of metal atoms, nearly all on metals, r²SCAN+rVV10's median error is 26% (0.53 eV; always guessing the measured median gives 15%), and it binds too strongly in 21. That misses our mark of 10%.", "A harder search from other starts, begun on another potential, was made for 19 random cases of this sort (4 slower ones, on the less symmetric faces above all, had not ended, and may do worse). It changed 1 of 18 barriers by over 0.03 eV (+0.12 eV), and 3 more had a value in only one of the searches. Rearranged structures are only met by chance, and it met one over 0.1 eV below the usual search's lowest in 4 of those cases. In one its lowest site was 0.1 eV (3%) lower.", "Thicker or wider slabs of this sort weren't tried with an adatom."], "meanings": "An adsorption energy is from the clean slab and the free atom, and is negative where the atom binds. A barrier for hopping is the highest saddle on the lowest route that was found from the adatom's lowest site to a copy of it, less that site's energy. A structure counts as rearranged, and not as a site, if an atom of the slab has left its place, or if the adatom lies over 2 Å below where it would touch the slab from above (by covalent radii).", "energies_eV": {"barrier for hopping, in the easiest direction": {"r²SCAN+rVV10": 0.261, "rev-vdW-DF2": 0.221, "RPBE": 0.204}, "adsorption energy": {"r²SCAN+rVV10": -1.178, "rev-vdW-DF2": -0.862, "RPBE": -0.512}}, "agreement_between_methods": ["The barrier for hopping spans 0.057 eV among these 3 methods, or 25% of their mean size.", "The adsorption energy spans 0.666 eV among these 3 methods, or 78% of their mean size.", "They agree on the sign of each energy that more than one of them gives."], "rates_per_second": {"about": "At 25, 100, 250 and 400 °C, for crossing one copy of that saddle from the site that its barrier counts from, by transition-state theory with no tunnelling or recrossing. Every method takes r²SCAN+rVV10's prefactors, which treat the adatom alone, on a held slab, as a quantum harmonic oscillator. The prefactors haven't been checked against measurements, and an error of 0.1 eV in a barrier changes a rate 49-fold at 25 °C and 5.6-fold at 400 °C.", "hopping, in the easiest direction": {"prefactor": "1.8e12, 1.8e12, 1.8e12, 1.7e12 (from vibrations of 2.3, 2.3 and 8.6 THz at the site, and 4.1 and 6.7 THz across the saddle)", "r²SCAN+rVV10": "6.9e7, 5.3e8, 5.4e9, 1.9e10", "rev-vdW-DF2": "3.3e8, 1.8e9, 1.3e10, 3.9e10", "RPBE": "6.4e8, 3.1e9, 1.9e10, 5.2e10", "fastest_over_slowest": "9.2, 5.9, 3.5, 2.7"}}, "routes_in_r²SCAN+rVV10": {"barrier for hopping, in the easiest direction": "Routes of this height span the whole plane. On the corrected potential one of them has 1 move, of 3.1 Å, and advances by (-3.1, 0.0) Å."}, "sites_and_saddles_in_r²SCAN+rVV10": {"lowest site": {"nearest_neighbours_A": "1 C at 2.14, 4 Ti at 3.21", "height_over_the_clean_slab's_outermost_atom_A": 2.23, "most_displaced_atom_of_the_slab": "C, by 0.09 Å", "adatom's_Bader_charge_e": 0.84, "adatom's_Hirshfeld_moment_muB": 0.71, "cell's_moment_muB": 1.04, "change_in_the_work_function_eV": -0.54, "atoms_around_the_adatom_A": "Mg 0.00 0.00 0.00; C 0.00 0.00 -2.14; Ti -1.54 1.55 -2.35; Ti -1.54 -1.55 -2.35; Ti 1.55 1.55 -2.35; Ti 1.55 -1.55 -2.35; C -3.06 0.00 -2.23; C 0.00 3.06 -2.23; C 0.00 -3.06 -2.23; C 3.06 0.00 -2.23"}, "saddle of the hop": {"energy_over_the_lowest_site_eV": 0.261, "nearest_neighbours_A": "2 C at 2.52, 2 Ti at 2.78", "height_over_the_clean_slab's_outermost_atom_A": 2.14, "most_displaced_atom_of_the_slab": "C, by 0.12 Å", "adatom's_Bader_charge_e": 0.88, "adatom's_Hirshfeld_moment_muB": 0.66, "cell's_moment_muB": 1.04, "change_in_the_work_function_eV": -0.49, "adatom's_rough_share_of_the_motion_along_the_path": 0.98, "atoms_around_the_adatom_A": "Mg 0.00 0.00 0.00; C -1.50 0.00 -2.02; C 1.50 0.00 -2.02; Ti 0.00 -1.57 -2.30; Ti 0.00 1.57 -2.30; C -1.53 -3.06 -2.15; C 1.53 -3.06 -2.15; C -1.53 3.06 -2.15; C 1.53 3.06 -2.15; Ti -3.05 -1.53 -2.22; Ti -3.05 1.53 -2.22; Ti 3.06 -1.53 -2.22; Ti 3.06 1.53 -2.23"}}, "clean_surface": {"work_function_eV": {"r²SCAN+rVV10": 4.51, "rev-vdW-DF2": 4.66, "RPBE": 4.27}, "top_layer's_d_band_centre_from_the_Fermi_level_eV": {"r²SCAN+rVV10": {"Ti": 1.91}}}, "free_atom": {"moment_muB": {"r²SCAN+rVV10": 0.0, "rev-vdW-DF2": 0.0, "RPBE": 0.0}}, "run_times": ["r²SCAN+rVV10 relaxation of a clean slab (72 atoms): 227 s on 16 vCPUs (AMD EPYC).", "search for sites and paths on the learned potential PET-MAD-S v1.6.0 (73 atoms): 75 s on 8 vCPUs (AMD EPYC).", "r²SCAN+rVV10 single points that steer the search in the DFT code, 3 runs (73 atoms): 9 to 16 s each on one H100.", "search for sites and paths on the learned potential PET-OMAD-S v1.0.0, corrected to the DFT points so far, 3 runs (73 atoms): 97 to 148 s each on 8 vCPUs (AMD EPYC, Intel Xeon).", "r²SCAN+rVV10 points that settle a minimum, and its search for lower states, in the DFT code, 2 runs (73 atoms): 53 to 58 s each on one H100.", "r²SCAN+rVV10 points that settle a saddle, and its search for lower states, in the DFT code, 2 runs (73 atoms): 51 to 74 s each on one H100.", "r²SCAN+rVV10 single point of a clean slab, with the search for lower states, in the DFT code (72 atoms): 916 s on 16 vCPUs (Intel Xeon).", "r²SCAN+rVV10 states of a free atom in the DFT code (1 atoms): 36 s on 8 vCPUs (AMD EPYC).", "r²SCAN+rVV10 single points for the adatom's vibrations in the DFT code, 2 runs (73 atoms): 29 s each on one H100.", "rev-vdW-DF2 relaxation of a clean slab, 2 runs (72 atoms): 14 to 147 s each on 16 vCPUs (AMD EPYC).", "rev-vdW-DF2 single point of a clean slab, with the search for lower states, in the DFT code (72 atoms): 226 s on 16 vCPUs (Intel Xeon).", "rev-vdW-DF2 states of a free atom in the DFT code (1 atoms): 15 s on 8 vCPUs (AMD EPYC).", "rev-vdW-DF2 points that settle a saddle, and its search for lower states, in the DFT code (73 atoms): 47 s on one H100.", "rev-vdW-DF2 points that settle a minimum, and its search for lower states, in the DFT code (73 atoms): 31 s on one H100.", "RPBE relaxation of a clean slab, 2 runs (72 atoms): 15 to 129 s each on 16 vCPUs (AMD EPYC).", "RPBE single point of a clean slab, with the search for lower states, in the DFT code (72 atoms): 181 s on 16 vCPUs (Intel Xeon).", "RPBE states of a free atom in the DFT code (1 atoms): 7 s on 8 vCPUs (AMD EPYC).", "RPBE points that settle a saddle, and its search for lower states, in the DFT code (73 atoms): 38 s on one H100.", "RPBE points that settle a minimum, and its search for lower states, in the DFT code (73 atoms): 47 s on one H100."]}